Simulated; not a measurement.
{"formula": "CaSmCuO3Cl", "space_group": "P4/nmm", "property": "electric field gradients and quadrupole couplings", "method": {"name": "r²SCAN+U (U = 3 eV on Cu)", "program": "our DFT code", "known_error": "In our tests on 74 crystals, none a known magnet or with a U, 83 quadrupole couplings lay typically 10% from the measured ones, but small ones can be far off, and in four salts with nearly degenerate d orbitals Fe's Mössbauer splittings were mostly 1.6 to 3 times too large."}, "notes": ["The gradients are for atoms at rest. Vzz is the tensor's principal value of largest size. A coupling is the size of eQVzz/h, for the isotope's tabulated quadrupole moment Q (Stone, IAEA, INDC(NDS)-0833, 2021). A site's number counts its element's sites in the structure's order.", "The gradients are those of the magnetic state, whose order, uneven filling of the orbitals or slight distortion can give a site a gradient or an asymmetry that the structure's symmetry forbids. Where it makes a site's atoms differ, the largest is given. An NQR line leaves out the hyperfine field of that order, which would split it.", "Any hyperfine field from the 4f moments of Sm is left out.", "The remaining notes are on the crystal's structure and ground state.", "Sm is calculated as trivalent, with its 4f electrons held in the core, so their moment and levels are left out. Its PAW file is pslibrary's, regenerated with an added f projector that was set by agreement with VASP.", "Sm's empty 4f level may really lie below the conduction band, and narrow the gap.", "In our tests on ten oxides and oxychlorides of divalent Cu, the gap in r²SCAN with a U missed measured ones by 0.4 eV on average, and was from 1.0 too narrow to 0.4 too wide.", "r²SCAN+U can choose the wrong magnetic order, or give one to a crystal that really has none."], "caution": "The crystal's structure or ground state is in some doubt; see the notes after the results.", "structure": {"origin_choice": 2, "cell": {"a": 3.894, "c": 13.479}, "sites": [["Ca", "2c", 0.25, 0.25, 0.3369], ["Sm", "2c", 0.25, 0.25, 0.0894], ["Cu", "2c", 0.25, 0.25, 0.7769], ["O", "2a", 0.75, 0.25, 0], ["O", "4f", 0.75, 0.25, 0.2244], ["Cl", "2c", 0.25, 0.25, 0.576]], "relaxed_in": "r²SCAN+U (U = 3 eV on Cu)", "starting_structure": "a calculated one from the Materials Project"}, "values": {"sites": {"Ca": {"Vzz_1e21_V_per_m2": 0.37, "asymmetry": 0.0, "isotope": "43Ca", "quadrupole_coupling_size_MHz": 0.368, "highest_NQR_line_MHz": 0.079}, "Sm": {"Vzz_1e21_V_per_m2": null}, "Cu": {"Vzz_1e21_V_per_m2": -7.68, "asymmetry": 0.0, "Vzz_axis": "along c", "isotope": "63Cu", "quadrupole_coupling_size_MHz": 40.8, "highest_NQR_line_MHz": 20.4}, "O1": {"Vzz_1e21_V_per_m2": 1.12, "asymmetry": 0.0, "isotope": "17O", "quadrupole_coupling_size_MHz": 0.693, "highest_NQR_line_MHz": 0.208}, "O2": {"Vzz_1e21_V_per_m2": 9.89, "asymmetry": 0.21, "isotope": "17O", "quadrupole_coupling_size_MHz": 6.12, "highest_NQR_line_MHz": 1.82}, "Cl": {"Vzz_1e21_V_per_m2": 0.122, "asymmetry": 0.0, "isotope": "35Cl", "quadrupole_coupling_size_MHz": 0.242, "highest_NQR_line_MHz": 0.121}}}, "ground_state": {"method": "r²SCAN+U", "program": "our DFT code", "energy_above_hull_meV_per_atom": 0, "magnetic_order_without_4f_moments": "antiferromagnetic"}, "notes_on_the_results": {"notes": ["In 10²¹ V/m², Vzz comes out as +2.43 (asymmetry 0.00) at Sm. That isn't given as a value, since the 4f electrons are frozen as a round shell, which leaves out their own gradient.", "By Löwdin's projections, Cu's d orbitals hold 9.34 electrons, and dxy + dx²−y² − (dxz + dyz)/2 − dz² is −0.54, with z along the axis of Vzz. These counts move charge from anions to cations, so they compare only between sites with like neighbours, and to about 0.03 electron. A positive imbalance makes Vzz more positive, but uneven p orbitals, which aren't counted, often outweigh it.", "The remaining notes are on the crystal's structure and ground state.", "The electrons with a U may settle in several states, and this is the lowest that a search found in this cell."]}, "run_times": {"this_property": ["Our DFT code, r²SCAN+U single point with electric field gradients (28 atoms, 100 k-points, spin-polarised): 46 s on 16 vCPUs (AMD EPYC).", "Our DFT code, r²SCAN+U single point (28 atoms, 100 k-points, spin-polarised): 65 s on 16 vCPUs (AMD EPYC).", "Together these used 30 vCPU-minutes."]}}